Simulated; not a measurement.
{"formula": "Zr6PtAl2", "space_group": "P-62m", "property": "orbital make-up of the electronic states", "method": {"name": "r²SCAN, with Löwdin's projections of the states", "program": "our DFT code", "known_error": "In our tests on 61 crystals, our DFT code and VASP agreed within 0.05 eV on a centre and 1 point on a share nine times in ten, but another choice of orbitals often changes a share by 10 to 60% of itself, and typically moves a centre by 0.1 eV, or by 0.3 for an early metal's d and 0.7 for a metal's p."}, "notes": ["Our DFT code projects the states on free atoms' orbitals, made orthogonal by Löwdin's method, and our own script averages over energy, so counts and shares are approximate.", "A shell's centre is the mean energy of the middle 80% of its filled states, over all its element's atoms, and its marks are the means around their 10% and 90% points. Its count includes its share of the bonds, so a formally empty shell has one too.", "Energies are from the Fermi level, and states are counted down to −12 eV, or −17 for Zr 4d and Al 3p. A shell may have gaps between its marks, so its centre is a mean and needn't be a level. Weight in a distant band can pull a mark far out, and the centre too.", "Densities of states are of both spins, and are converged to about 5%, except beside narrow peaks and in dips. Those at the Fermi level are averaged over about 0.1 eV, so beside a steep edge they take in its tail.", "The rest of the states lies in shells that aren't named, such as most elements' outer s, or in no orbital, as between the atoms. Most metals' empty p shells aren't projected on, so their neighbours' counts and shares take in part of that weight.", "These states are calculated without spin–orbit coupling, which would split Pt 5d."], "values": {"filled_shells": {"Zr 4d": {"electrons_per_atom": 3.0, "centre_eV": -1.49, "lower_mark_eV": -4.4, "upper_mark_eV": -0.2}, "Pt 5d": {"electrons_per_atom": 8.8, "centre_eV": -4.39, "lower_mark_eV": -4.9, "upper_mark_eV": -3.1}, "Al 3p": {"electrons_per_atom": 2.4, "centre_eV": -1.92, "lower_mark_eV": -4.1, "upper_mark_eV": -0.5}}, "states_at_the_fermi_level_per_eV_per_atom": 0.97, "mean_states_per_eV_per_atom_in_ranges_from_the_fermi_level": {"−1.5 to 0 eV": 1.14, "−0.3 to 0 eV": 1.15, "0 to 0.3 eV": 0.77, "0 to 1.5 eV": 0.71}, "shares_at_the_fermi_level_percent": {"Zr 4d": 76, "Al 3p": 8, "Pt 5d": 2, "the rest": 14}, "states_at_the_fermi_level_per_eV_per_atom_of_its_element": {"Zr 4d": 1.1, "Pt 5d": 0.17, "Al 3p": 0.35}}, "structure": {"cell": {"a": 8.007, "c": 3.403}, "sites": [["Zr", "3f", 0.4019, 0, 0], ["Zr", "3g", 0.7354, 0, 0.5], ["Pt", "1a", 0, 0, 0], ["Al", "2d", "1/3", "2/3", 0.5]], "relaxed_in": "r²SCAN", "starting_structure": "a calculated one from the Open Quantum Materials Database"}, "ground_state": {"method": "r²SCAN", "program": "our DFT code", "energy_above_hull_meV_per_atom": 8, "magnetic_order": "none"}, "notes_on_the_results": {"notes": ["Within 1.5 eV of the Fermi level the density of states, per eV and atom and averaged over about 0.1 eV, is highest (1.67) at −0.55 eV. It stays above half of that from −1.53 to +0.08 eV, which reaches beyond those 1.5 eV. Within 1.5 eV of the Fermi level it is lowest (0.60) at +1.00 eV."]}, "run_times": {"this_property": ["Our DFT code, r²SCAN single point with density of states (9 atoms, 250 k-points, 1,900-point k-mesh for the density of states): 20 s on 16 vCPUs (AMD EPYC)."]}}